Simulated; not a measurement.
{"formula": "Ca2LaIr2", "space_group": "Immm", "property": "electric field gradients and quadrupole couplings", "method": {"name": "r²SCAN", "program": "dft", "known_error": "These runs use's own PAW data, which differ from the ground state's."}, "notes": ["The gradients are for atoms at rest. Vzz is the tensor's principal value of largest size. A coupling is the size of eQVzz/h, for the isotope's tabulated quadrupole moment Q (Stone, IAEA, INDC(NDS)-0833, 2021).", "Spin–orbit coupling is left out, which can move the gradients at and beside Ir. In our tests it moved some heavy elements' by next to nothing, and Bi's in Bi₂Se₃ by over half."], "caution": "Some of these results are doubtful; see the notes after them.", "values": {"sites": {"Ca": {"Vzz_1e21_V_per_m2": 1.07, "asymmetry": 0.44, "isotope": "43Ca", "quadrupole_coupling_size_MHz": 1.05, "highest_NQR_line_MHz": 0.221}, "La": {"Vzz_1e21_V_per_m2": -6.75, "asymmetry": 0.64, "isotope": "139La", "quadrupole_coupling_size_MHz": 33.6, "highest_NQR_line_MHz": 6.89}, "Ir": {"Vzz_1e21_V_per_m2": 19.3, "asymmetry": 0.49, "Vzz_axis": "along a", "isotope": "191Ir", "quadrupole_coupling_size_MHz": 381, "highest_NQR_line_MHz": 198}}}, "structure": {"cell": {"a": 4.432, "b": 6.127, "c": 8.96}, "sites": [["Ca", "4i", 0, 0, 0.3018], ["La", "2b", 0, 0.5, 0.5], ["Ir", "4g", 0, 0.2887, 0]], "relaxed_in": "r²SCAN", "starting_structure": "a calculated one from the Alexandria database"}, "ground_state": {"method": "r²SCAN", "program": "dft", "energy_above_hull_meV_per_atom": 59, "magnetic_order": "none"}, "notes_on_the_results": {"notes": ["By Löwdin's projections in the DFT code, Ir's d orbitals hold 8.18 electrons, and dxy + dx²−y² − (dxz + dyz)/2 − dz² is −0.09, with z along the axis of Vzz. These counts move charge from anions to cations, so they compare only between sites with like neighbours, and to about 0.03 electron. A positive imbalance makes Vzz more positive, but uneven p orbitals, which aren't counted, often outweigh it.", "The gradient at Ir is less sure than the known error says.", "At Ca and La, a coarser mesh of k-points may change the gradient by up to a quarter, or by 0.04 × 10²¹ V/m² where it is small."]}, "run_times": {"this_property": ["r²SCAN single point with electric field gradients (5 atoms, 3,600 k-points): 2.4 min on 4 vCPUs (Intel Xeon).", "r²SCAN single point with electric field gradients on a coarser k-mesh as a check (5 atoms, 1,600 k-points): 54 s on 4 vCPUs (Intel Xeon).", "r²SCAN single point (5 atoms, 768 k-points): 15 s on 4 vCPUs (AMD EPYC).", "Together these used 14 vCPU-minutes."]}}